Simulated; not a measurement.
{"formula": "CuSeO3", "space_group": "C2/m", "property": "orbital make-up of the electronic states", "method": {"name": "r²SCAN+U+rVV10 (U = 3 eV on Cu), with Löwdin's projections of the states", "program": "our DFT code", "known_error": "In our tests on eleven compounds of Cr to Ni, VASP's U, which acts on other orbitals than our DFT code's, gave the d states 1 to 9 points more of the valence edge, in one made the lowest empty state another band's, and moved the d states' centre up by up to 0.4 eV and the anion's p down by up to 0.6 in the five where those were compared, while another choice of orbitals often changes a share by 10 to 60% of itself."}, "notes": ["Our DFT code projects the states on free atoms' orbitals, made orthogonal by Löwdin's method, and our own script averages over energy, so counts and shares are approximate.", "A shell's centre is the mean energy of the middle 80% of its filled states, over all its element's atoms, and its marks are the means around their 10% and 90% points. Its count includes its share of the bonds, so a formally empty shell has one too.", "What a shell has below the lowest energy that is counted, as in the 2s bands of N, O and F, is left out, so its count can be short.", "Energies are from the valence-band top, and states are counted down to −12 eV. A shell may have gaps between its marks, so its centre is a mean and needn't be a level. Weight in a distant band can pull a mark far out, and the centre too.", "The U lowers the filled states of the shell that it acts on and raises the empty ones, so these figures depend on its size.", "The shares of the highest filled and the lowest empty state are means over any states that are degenerate with them. Those within 0.3 eV can differ, since a flatter band nearby can outweigh that state.", "The rest of the states lies in shells that aren't named, such as most elements' outer s, or in no orbital, as between the atoms. Most metals' empty p shells aren't projected on, so their neighbours' counts and shares take in part of that weight.", "These states are calculated without spin–orbit coupling, which would split Se 4p.", "The remaining notes are on the crystal's structure and ground state.", "In our tests on ten oxides and oxychlorides of divalent Cu, the gap in r²SCAN with a U missed measured ones by 0.4 eV on average, and was from 1.0 too narrow to 0.4 too wide.", "r²SCAN+U+rVV10 can choose the wrong magnetic order, or give one to a crystal that really has none."], "caution": "The crystal's structure or ground state is in some doubt; see the notes after the results.", "values": {"filled_shells": {"Cu 3d": {"electrons_per_atom": 9.2, "centre_eV": -3.78, "lower_mark_eV": -6.0, "upper_mark_eV": -2.0}, "Se 4p": {"electrons_per_atom": 2.1, "centre_eV": -5.2, "lower_mark_eV": -7.2, "upper_mark_eV": -1.9}, "O 2p": {"electrons_per_atom": 5.0, "centre_eV": -3.4, "lower_mark_eV": -7.2, "upper_mark_eV": -1.1}}, "shares_within_0.3_eV_of_the_valence_band_top_percent": {"O 2p": 67, "Cu 3d": 15, "Se 4p": 9, "the rest": 9}, "shares_within_0.3_eV_of_the_conduction_band_bottom_percent": {"Cu 3d": 61, "O 2p": 26, "Se 4p": 5, "the rest": 8}, "shares_of_the_highest_filled_state_percent": {"O 2p": 68, "Cu 3d": 12, "Se 4p": 11, "the rest": 9}, "shares_of_the_lowest_empty_state_percent": {"Cu 3d": 64, "O 2p": 22, "Se 4p": 5, "the rest": 9}}, "structure": {"cell": {"a": 6.441, "b": 7.086, "c": 6.939, "beta": 119.48}, "sites": [["Cu", "4e", 0.25, 0.25, 0], ["Se", "4i", 0.1565, 0, 0.3455], ["O", "4i", 0.1386, 0, 0.8783], ["O", "8j", 0.259, 0.1925, 0.2748]], "relaxed_in": "r²SCAN+U+rVV10 (U = 3 eV on Cu)", "starting_structure": "a calculated one from the Alexandria database"}, "ground_state": {"method": "r²SCAN+U+rVV10", "program": "our DFT code", "energy_above_hull_meV_per_atom": 27, "magnetic_order": "antiferromagnetic"}, "notes_on_the_results": {"notes": ["The remaining notes are on the crystal's structure and ground state.", "The crystal lies 27 meV per atom above another structure of this formula, one from the Materials Project in space group Pbca.", "The electrons with a U may settle in several states, and this is the lowest that a search found in this cell."]}, "run_times": {"this_property": ["Our DFT code, r²SCAN+U+rVV10 single point with density of states (10 atoms, 144 k-points, 1,521-point k-mesh for the density of states, spin-polarised): 65 s on 16 vCPUs (AMD EPYC)."]}}